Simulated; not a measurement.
{"formula": "Tl2MnF6", "space_group": "Fm-3m", "property": "band gap and magnetic moments under pressure", "method": {"name": "r²SCAN+U (U = 1.7 eV on Mn), from cells of slightly less and more volume with the shape and atoms relaxed, at 0 K", "program": "dft", "known_error": "In our tests of r²SCAN on nine mostly stiff crystals without moments, the gap's dE/d ln V was on average 1.0 eV from the measured one and its dE/dP 7 meV per GPa, though a soft crystal's error per GPa can be many times that, and those tests say nothing of a magnet's slopes."}, "notes": ["The slopes leave out spin–orbit coupling, which can change them.", "The remaining notes are on the crystal's structure and ground state.", "In our tests on five chlorides and bromides, the gap in r²SCAN with a U was up to 1.5 eV too narrow. We have tested no fluoride, whose gap may be several eV too narrow.", "r²SCAN+U can choose the wrong magnetic order, or give one to a crystal that really has none."], "values": {"gap_slope_with_pressure_meV_per_GPa": -200, "gap_slope_with_log_volume_eV": 4.86, "least_direct_gap_slope_with_log_volume_eV": 4.82, "log_moment_slope_with_log_volume": 0.04, "hydrostatic_bulk_modulus_GPa": 24.4}, "structure": {"cell": {"a": 8.488}, "sites": [["Tl", "8c", 0.25, 0.25, 0.25], ["Mn", "4a", 0, 0, 0], ["F", "24e", 0.2137, 0, 0]], "relaxed_in": "r²SCAN+U (U = 1.7 eV on Mn)", "starting_structure": "a calculated one, made by putting other elements into a structure from the Materials Project or the Crystallography Open Database and relaxing it with the learned potential PET-OMat"}, "ground_state": {"method": "r²SCAN+U", "program": "dft", "energy_above_hull_meV_per_atom": 6, "band_gap_eV": 2.84, "band_gap_with_spin_orbit_eV": 2.83, "magnetic_order": "antiferromagnetic"}, "notes_on_the_results": {"notes": ["With 2% less and more volume (steps of 0.02 in ln V), and the shape and atoms relaxed, in the same magnetic order, the pressure changes by +0.52 and −0.46 GPa, which is a bulk modulus of 24.4 GPa.", "The r²SCAN+U gap changes by −98 meV when squeezed and by +96 meV when stretched, so dE/d ln V is 4.86 eV and dE/dP is −199.5 meV per GPa.", "The least direct gap changes by −97 meV when squeezed and by +96 meV when stretched, so its dE/d ln V is 4.82 eV and its dE/dP is −197.8 meV per GPa.", "The integral of the spin density's size, which is 0.37 μB per atom, changes by −0.08% when squeezed and by +0.08% when stretched, so d ln m/d ln V is 0.04.", "The remaining notes are on the crystal's structure and ground state.", "The crystal lies 6 meV per atom above another structure of this formula, one from our own calculations in space group P-3m1."]}, "run_times": {"this_property": ["r²SCAN+U relaxation in a fixed cell, 5 runs (18 atoms, 108 k-points, spin-polarised): from 7 s (1 step) to 21 s (3 steps) on 16 vCPUs (Intel Xeon), summing to 67 s.", "r²SCAN+U single point with band energies, 3 runs (18 atoms, 108 k-points, bands at 16 k-points, spin-polarised): 7 to 25 s each on 16 vCPUs (Intel Xeon), summing to 49 s.", "Together these used 31 vCPU-minutes."]}}